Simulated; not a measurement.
{"formula": "HfTaCo2", "space_group": "Cmcm", "property": "magnetic ordering temperature, exchange couplings and magnons", "method": {"name": "r²SCAN linear response, with a classical Monte Carlo", "program": "The DFT code and UppASD 6.0.2"}, "notes": ["These values belong to the calculated collinear order, which may well not be the real one, and another order would have others.", "The spins are turned slightly, with all the electrons free to relax, and the energy is mapped on E = −Σ J e·e over pairs of unit vectors, so a positive J favours parallel spins.", "The Curie–Weiss temperature is much rougher than an ordering temperature, and can have the wrong sign where couplings compete.", "A coupling's neighbours are the number of such pairs that an atom of its first site has, on average.", "The values leave out spin–orbit coupling.", "The remaining notes are on the crystal's structure and ground state.", "r²SCAN puts the magnetic metals Cr, Fe and Co too low in energy beside many of their compounds, so one that has been made can seem unstable, most of all where that element is among its competing phases.", "r²SCAN can give a metal moments that are too large, or that the real one lacks, and can choose the wrong order."], "caution": "Some of these results are doubtful; see the notes after them.", "structure": {"cell": {"a": 6.244, "b": 8.828, "c": 4.394}, "sites": [["Hf", "4c", 0, 0.1281, 0.25], ["Ta", "4c", 0, 0.6193, 0.25], ["Co", "8g", 0.2473, 0.374, 0.25]], "relaxed_in": "r²SCAN", "starting_structure": "a calculated one from the Alexandria database"}, "values": {"curie_temperature_K": 435, "mean_field_temperature_K": 517, "curie_weiss_temperature_K": 517, "model_keeps_the_order": true, "magnon_bandwidth_meV": 267, "spin_wave_stiffness_meV_Å2": 542, "exchange_stiffness_pJ_per_m": 10, "mean_spins_with_what_they_induce_μB": {"Co": 1.46}, "chief_couplings": [{"pair": "Co–Co", "distance_Å": 3.1, "neighbours": 2, "J_meV": 12.0}, {"pair": "Co–Co", "distance_Å": 3.1, "neighbours": 1, "J_meV": 3.6}, {"pair": "Co–Co", "distance_Å": 3.13, "neighbours": 2, "J_meV": 11.7}, {"pair": "Co–Co", "distance_Å": 3.16, "neighbours": 1, "J_meV": 22.4}, {"pair": "Co–Co", "distance_Å": 4.4, "neighbours": 2, "J_meV": 7.5}, {"pair": "Co–Co", "distance_Å": 4.4, "neighbours": 8, "J_meV": 1.8}, {"pair": "Co–Co", "distance_Å": 5.37, "neighbours": 2, "J_meV": 3.0}, {"pair": "Co–Co", "distance_Å": 5.41, "neighbours": 2, "J_meV": 3.9}, {"pair": "Co–Co", "distance_Å": 5.41, "neighbours": 4, "J_meV": -0.1}, {"pair": "Co–Co", "distance_Å": 6.23, "neighbours": 4, "J_meV": 2.1}]}, "ground_state": {"method": "r²SCAN", "program": "dft", "energy_above_hull_meV_per_atom": 30, "magnetic_order": "ferromagnetic"}, "notes_on_the_results": {"notes": ["In this calculation it is a metal. The moments on Hf (0.19 μB) and Ta (0.18 μB) count as induced, and not as spins. Induced moments are by Hirshfeld's partitioning.", "All of one atom's couplings add up to: Co +134 meV. The model fades them out between 12 and 24 Å, and each sum is of the faded ones, though the chief couplings are given whole.", "In the model this order is stable against every small turn, so no spiral, canting or other order lies lower.", "The magnons are from linear spin-wave theory without anisotropy. The higher magnons would be broadened by the electrons' spin flips.", "The response is on a k-mesh of 720 points, with a smearing of 0.1 eV.", "A metal's distant couplings converge slowly. In our test on 142 metals of up to 16 atoms, by the force theorem, a k-mesh 1.5 times as fine, with the couplings faded out by 36 Å, changed the mean-field temperature by a median 1%. It changed those stiffnesses and magnon speeds that we would give as values by a median 3%, and one in ten by over 14%, and it reversed the order's stability against small turns in 9 of the metals.", "The remaining notes are on the crystal's structure and ground state.", "The crystal's relaxation moved far from the starting structure.", "The crystal's relaxation began in space group P2_1/m with 8 atoms in the primitive cell, and ended within 0.03 Å of the higher symmetry of space group Cmcm."]}, "run_times": {"this_property": ["r²SCAN single point (8 atoms, 120 k-points, spin-polarised, light settings): 13 s on 4 vCPUs (Intel Xeon).", "r²SCAN single point with exchange couplings (8 atoms, 720 k-points, spin-polarised): 16 min on 8 vCPUs (Intel Xeon).", "UppASD, classical Heisenberg Monte Carlo temperature scan with the model's ground state and spin waves (4 spins and 3,860 couplings per cell, supercells of some thousands of spins): 8.6 min on 4 vCPUs (Intel Xeon).", "Together these used 2.8 vCPU-hours."]}}